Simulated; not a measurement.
{"title": "On ScF₃(100) at its fivefold site, GaCl₃ hands one Cl to one Sc atom, and leaves with one of the surface's halogen atoms", "sort": "barrier of a ligand exchange", "process": "A model of a step in thermal atomic layer etching. Materials and reagents are varied systematically, so this pair needn't be a known or workable etch.", "equation": "F* + GaCl₃ → Cl* + GaFCl₂", "notation": "A star marks what is bound to the surface. Each gas is the one written molecule, though some would condense or form dimers, as those of Al and Ga do strongly.", "surface": "ScF₃(100) at its fivefold site. The reacting atom is one of the top Sc atoms, chosen for its low coordination. It starts with 5 F as neighbours, of which no F is terminal. Only paths that hand the ligand to that atom were searched.", "series": [{"series": "On fluorides and fluorinated surfaces, GaCl₃ hands one Cl to a metal atom, and leaves with one of the surface's halogen atoms", "what_changes": "the surface", "here": "ScF₃(100) at its fivefold site"}, {"series": "On ScF₃(100) at its fivefold site, a reagent hands one Cl to one Sc atom, and leaves with one of the surface's halogen atoms", "what_changes": "the reagent", "here": "GaCl₃"}, {"series": "On ScF₃(100) at its fivefold site, MCl₃ hands one Cl to one Sc atom, and leaves with one of the surface's halogen atoms", "what_changes": "the central atom M", "here": "Ga"}, {"series": "On ScF₃(100) at its fivefold site, GaL₃ hands one L to one Sc atom, and leaves with one of the surface's halogen atoms", "what_changes": "the ligand L", "here": "Cl"}], "method": {"slab": "The slab was cut from the crystal, at r²SCAN+rVV10's lattice, as a stoichiometric and nonpolar one whose ending the learned potential PET-MAD chose. Both its sides were relaxed in r²SCAN+rVV10 before its lowest atoms were held. For this record DFT relaxed all but the 35 held atoms of the slab's 120 (Sc₃₀F₉₀), in a periodic cell of 12.72 by 12.72 Å at 90° (1.62 nm²) that is 27.5 Å high.", "dft": "Plane-wave PAW DFT, with a cutoff of 570 eV (around which the plane waves fade out), the Γ point alone, Gaussian smearing of 0.02 eV and a dipole correction. Each gas is one molecule in a box, at the same cutoff. Structures were converged on r²SCAN+rVV10's own forces, to 0.03 eV/Å unless a doubt says otherwise, by our optimiser, in which a learned potential only chooses the next point. Each energy is then a single point with a search for lower electronic states, magnetic ones included. The values in HSE06-D3(BJ), rev-vdW-DF2, RPBE and ωB97M-V are such single points on r²SCAN+rVV10's structures, and not those methods' own minima or saddles. RPBE has no dispersion term, so can put a state that dispersion binds, as it does a large adsorbed molecule, far too high.", "search": "Paths were searched with the potential PET-MAD (PET-MAD-S 1.6, learned from r²SCAN without spin), with D3(BJ) added. From 48 choices of reacting atoms it relaxed 215 poses with the bonds half made, tried to climb from 38 of them to saddles, and drove the bonds from 20 other starts, and found 20 paths, repeats included. The choices were of these sorts: Ga goes to a bridging F of the same Sc atom; Ga goes to a terminal F that isn't bonded to that Sc atom. 4 of the lowest paths were then tried in DFT. The record gives one that runs downhill from the gas if there is one, and otherwise the lowest, preferring those without side reactions. A lower path, or another reaction altogether, may exist. Any barrier between the gas and the path's start wasn't searched for in DFT. Where a path's products lie above its saddle, it was ranked mostly by their energy in the potential. The potential also searched for deeper bound states, from about 30 starts in which the ligand had already passed.", "zero_point_terms": "They are harmonic, from the vibrations of 12 atoms at and around the reacting bonds, with all the others held.", "warnings": "The optimiser's points go through the program's interface for dynamics, which can warn of a trajectory's energy whenever the search jumps to an unrelated structure. A real change of electronic state at a given structure shows against its single point, and is then listed as a doubt."}, "known_errors": ["This sort missed our check against the temperatures at which chlorosilanes begin to exchange Cl for F on fluoride powders, which tests only an order. Over 14 cases, the path's highest point over the free reagent in r²SCAN+rVV10 put 16 of 22 like pairs (73%) in the measured order, where the mark was 75% and chance gives 50%. No other reagent or sort of surface was tested. Si(CH₃)₄, which doesn't react, lay above SiCl₄ on 5 of the 5 fluorides that have both values, where the mark was 5 of 6. No single step's measured barrier was found.", "A search with twice the effort and another seed led DFT to a highest saddle or a product over 0.1 eV lower in 8 of 28 repeated cases (by up to 1.19 eV), and to another sort of outcome in 3. On bare oxides alone, it found a lower one in 4 of 7. A finer k-mesh changed 14 cases' energies by 0.003 eV on average (0.4% of their mean size), and by at most 0.01.", "Molecules and crystals passed our check of the changes between like cases, against measured or tabulated enthalpies, which include the vibrations that these energies lack. r²SCAN+rVV10's mean errors, with their shares of the enthalpies' mean size, were 0.17 eV (5%) for 19 sublimations of halides, 0.10 eV (9%) for 13 gaseous dimers and adducts, 0.31 eV (33%) for 9 gas reactions that each exchange two to four F for Cl (half of it from InF₃ alone) and 0.33 eV (35%) for 4 reactions that form gaseous acetylacetonates. In the first two groups its values mostly lie above the enthalpies. On r²SCAN+rVV10's structures the four shares were 4, 8, 50 and 52% in HSE06-D3(BJ); 11, 10, 39 and 46% in rev-vdW-DF2; 43, 42, 41 and 53% in RPBE; 4, 5, 35 and 24% in ωB97M-V.", "Energies are electronic ones, extrapolated to no smearing, with no zero-point, thermal or entropy terms and no spin–orbit coupling. They hold for this slab and coverage, and the slab's size wasn't varied for this case."], "reacting_bonds": {"site_and_mechanism": "Ga goes to a terminal F that isn't bonded to that Sc atom", "bonds_to_form": ["Cl122–Sc23", "Ga121–F112"], "bonds_to_break": ["Ga121–Cl122"]}, "outcome": "No saddle was found on this path. The atoms were dragged into the product's bonding, and fell out of it when they were let go. So as far as it was followed, this path needs only the rise to the products apart. The rest of the way to the gas wasn't calculated. Off this path, a larger rise is the leaving molecule's desorption (with any later settling of the surface), after the exchange, from the most strongly bound state that a separate search found.", "values": [{"quantity": "rise with no saddle", "definition": "The energy of the products apart less that of the adsorbed complex. r²SCAN+rVV10 found no saddle on the way. The other methods didn't test for one.", "eV": {"HSE06-D3(BJ)": 2.47, "rev-vdW-DF2": 2.12, "RPBE": 1.11, "ωB97M-V": 2.56}, "zero_point_term_to_add_eV": {"r²SCAN+rVV10": -0.04}}, {"quantity": "adsorption energy", "definition": "The energy of the adsorbed complex less that of the reactants apart. It's negative where the gas binds. That state is a chemically bound adduct, with Ga121–F111 formed. Only places near the reacting sites were searched.", "eV": {"r²SCAN+rVV10": -2.21, "HSE06-D3(BJ)": -2.0, "rev-vdW-DF2": -1.65, "RPBE": -0.46, "ωB97M-V": -2.2}, "agreement": "The slab's 4 methods with dispersion agree on the sign, and span 0.56 eV, or 25% of r²SCAN+rVV10's value. RPBE, without dispersion, has the same sign as r²SCAN+rVV10.", "zero_point_term_to_add_eV": {"r²SCAN+rVV10": 0.04}}, {"quantity": "reaction energy", "definition": "The energy of the products apart less that of the reactants apart. It's negative where the step releases energy. The surface after was relaxed from this path's end, and may not be in its lowest form.", "eV": {"r²SCAN+rVV10": 0.39, "HSE06-D3(BJ)": 0.47, "rev-vdW-DF2": 0.47, "RPBE": 0.65, "ωB97M-V": 0.35}, "agreement": "The slab's 4 methods with dispersion agree on the sign, and span 0.12 eV, or 31% of r²SCAN+rVV10's value. RPBE, without dispersion, has the same sign as r²SCAN+rVV10.", "zero_point_term_to_add_eV": {"r²SCAN+rVV10": 0.0}}, {"quantity": "energy of the deepest bound state that a separate search found", "definition": "From the reactants apart. The potential proposed it, and DFT relaxed it. The way into it wasn't calculated. In it the exchange is done, and the molecule that is to leave is still adsorbed. It has the bonds Sc21–Cl123 2.57, Sc23–Cl122 2.65, Sc24–Cl122 2.53, Sc27–F112 2.03, F112–Ga121 1.91, F114–Ga121 1.95, F115–Ga121 1.94, Ga121–Cl123 2.31 and Ga121–Cl124 2.11 Å.", "eV": {"r²SCAN+rVV10": -2.58, "HSE06-D3(BJ)": -2.23, "rev-vdW-DF2": -1.86, "RPBE": -0.53, "ωB97M-V": -2.63}, "agreement": "The slab's 4 methods with dispersion agree on the sign, and span 0.77 eV, or 30% of r²SCAN+rVV10's value. RPBE, without dispersion, has the same sign as r²SCAN+rVV10."}, {"quantity": "rise from that state", "definition": "The energy of the leaving gas and the surface after the step, less that state's. It is the leaving molecule's desorption (with any later settling of the surface), after the exchange, from the most strongly bound state that a separate search found. It matters only if the molecule reaches that state. The other values count from the path's own states.", "eV": {"r²SCAN+rVV10": 2.97, "HSE06-D3(BJ)": 2.7, "rev-vdW-DF2": 2.33, "RPBE": 1.19, "ωB97M-V": 2.98}, "agreement": "The slab's 4 methods with dispersion span 0.65 eV, or 22% of r²SCAN+rVV10's value."}], "notes": ["DFT also converged a saddle of a proposed path, at -2.03 eV from the reactants apart, which isn't on the path that is given."], "states": {"about": "All of these are r²SCAN+rVV10's, unless a key names another method. An atom's number is its place in the cell, and a bonded neighbour is any atom within about 1.3 times the sum of the covalent radii, which at a saddle can be a mere contact. Energies count from the surface before the step, with any arriving gas far away. A slab's gap and edges are those of the whole thin slab at its k-points, surface states and underside included, so they aren't the material's own. Where a molecule has no bound empty level, its LUMO is a state of its box. The dipole is the whole cell's, and is positive where its positive end is on top.", "in_order": [{"state": "the surface before the step", "is": "a minimum", "bonded_neighbours_Å": {"Sc23": "F70 1.92, F97 1.98, F98 1.99, F99 1.99, F92 1.99", "F112": "Sc24 1.83"}, "bader_charges_e": {"Sc23": 2.27, "F112": -0.69}, "gap_eV": {"r²SCAN+rVV10": 5.96, "HSE06-D3(BJ)": 7.66}, "band_edges_from_the_vacuum_eV": {"r²SCAN+rVV10": {"highest_filled": -10.08, "lowest_empty": -4.12}, "HSE06-D3(BJ)": {"highest_filled": -11.18, "lowest_empty": -3.52}}, "dipole_e_Å": 0.01}, {"state": "the arriving gas", "is": "a molecule of GaCl₃", "lengths_Å": {"Ga121–Cl122": 2.1}, "bonded_neighbours_Å": {"Ga121": "Cl124 2.10, Cl123 2.10, Cl122 2.10", "Cl122": "Ga121 2.10"}, "bader_charges_e": {"Ga121": 1.61, "Cl122": -0.54}, "homo_lumo_gap_eV": {"r²SCAN+rVV10": 5.66, "HSE06-D3(BJ)": 6.6}}, {"state": "the adsorbed complex", "is": "a minimum off the path, the lowest that was found with the gas whole, which may lie at another site", "energy_eV": -2.21, "lengths_Å": {"Ga121–Cl122": 2.32, "Cl124–Sc29": 2.52, "Cl122–Sc23": 2.52}, "bonded_neighbours_Å": {"Sc23": "F70 1.98, F98 1.99, F99 2.00, F97 2.04, F92 2.04, Cl122 2.52", "Sc29": "F88 1.97, F104 1.99, F109 2.00, F91 2.04, F110 2.04, Cl124 2.52", "Ga121": "F111 1.96, F115 1.97, Cl123 2.12, Cl122 2.32, Cl124 2.32", "Cl122": "Ga121 2.32, Sc23 2.52", "Cl124": "Ga121 2.32, Sc29 2.52"}, "bader_charges_e": {"Sc23": 2.25, "Sc29": 2.25, "Ga121": 1.86, "Cl122": -0.62, "Cl124": -0.62, "sum over the atoms from the gas": 0.06}, "gap_eV": {"r²SCAN+rVV10": 4.3, "HSE06-D3(BJ)": 5.64}, "dipole_e_Å": 0.06, "other_bonds_since_the_reactants": "Sc29–Cl124, F111–Ga121 and F115–Ga121 formed"}, {"state": "the path's start", "is": "a minimum", "energy_eV": -2.1, "lengths_Å": {"Cl122–Sc23": 2.69, "Ga121–F112": 1.88, "Ga121–Cl122": 2.21}, "other_bonds_since_the_reactants": "Sc21–Cl124 formed"}, {"state": "the path's end", "is": "no minimum, but the point to which the atoms were dragged", "energy_eV": 0.16, "lengths_Å": {"Cl122–Sc23": 2.67, "Ga121–F112": 1.73, "Ga121–Cl122": 3.97}, "other_bonds_since_the_reactants": "Sc24–Cl122 formed, and Sc24–F112 parted"}, {"state": "the surface after the step", "is": "a minimum", "lengths_Å": {"Cl122–Sc23": 2.66}, "bonded_neighbours_Å": {"Sc23": "F70 1.98, F98 2.00, F92 2.00, F97 2.05, F99 2.08, Cl122 2.66", "Cl122": "Sc24 2.51, Sc23 2.66"}, "bader_charges_e": {"Sc23": 2.26, "Cl122": -0.7}, "gap_eV": {"r²SCAN+rVV10": 4.98, "HSE06-D3(BJ)": 6.31}, "band_edges_from_the_vacuum_eV": {"r²SCAN+rVV10": {"highest_filled": -8.9, "lowest_empty": -3.92}, "HSE06-D3(BJ)": {"highest_filled": -9.6, "lowest_empty": -3.28}}, "dipole_e_Å": 0.19, "other_bonds_since_the_reactants": "Sc24–Cl122 formed"}, {"state": "the leaving gas", "is": "a molecule of GaCl₂F", "lengths_Å": {"Ga121–F112": 1.73}, "bonded_neighbours_Å": {"F112": "Ga121 1.73", "Ga121": "F112 1.73, Cl124 2.09, Cl123 2.09"}, "bader_charges_e": {"F112": -0.7, "Ga121": 1.76}, "homo_lumo_gap_eV": {"r²SCAN+rVV10": 5.87, "HSE06-D3(BJ)": 6.82}}]}, "structures": {"about": "Positions in Å of the reacting groups and the atoms that hold them, with the vacuum along +z. The minima and saddles are r²SCAN+rVV10's. The slab is periodic in its plane, so two bonded atoms may be printed a cell apart.", "the path's start": "Sc21 11.42 -3.77 15.99; Sc23 8.93 1.24 15.98; Sc24 7.59 -2.56 16.15; F70 8.77 1.44 14.03; F92 10.83 0.64 15.79; F97 9.54 3.11 16.27; F98 7.05 1.85 16.31; F99 8.21 -0.68 15.84; F112 8.03 -2.32 18.11; Ga121 9.45 -1.64 19.14; Cl122 9.36 0.48 18.53; Cl123 8.99 -1.85 21.18; Cl124 11.07 -3.01 18.56", "the surface after the step": "Sc21 11.43 -3.89 15.91; Sc23 8.83 1.06 15.91; Sc24 7.70 -2.39 16.07; F70 8.92 1.54 13.99; F92 10.74 0.49 16.01; F97 9.48 2.97 16.30; F98 6.99 1.80 16.12; F99 8.22 -0.73 15.04; Cl122 8.26 -0.68 17.83", "the deeper bound state": "Sc21 11.42 -3.88 15.96; Sc23 8.86 1.06 15.95; Sc24 7.68 -2.38 16.08; Sc27 16.49 -1.26 15.96; F70 9.09 1.47 14.02; F92 10.80 0.52 16.34; F97 9.48 2.98 16.29; F98 7.01 1.80 16.06; F99 8.30 -0.73 15.07; F112 15.69 -1.71 17.77; F114 14.91 -4.13 17.90; F115 13.28 -0.87 17.93; Ga121 14.14 -2.48 18.59; Cl122 8.20 -0.65 17.86; Cl123 12.09 -3.54 18.42; Cl124 14.56 -2.30 20.65"}, "run_times": ["search for a molecule's low forms with the learned potential OrbMol-v2, 2 runs (4 atoms): 10 to 20 s each on 8 vCPUs (AMD EPYC, Intel Xeon).", "search for the step's paths with the learned potential PET-MAD and D3(BJ) (124 atoms): 2,305 s on 16 vCPUs (Intel Xeon).", "r²SCAN+rVV10 relaxation, with the learned potential PET-MAD choosing the steps, 13 runs (120 to 124 atoms): 54 to 163 s each on 16 vCPUs (AMD EPYC, Intel Xeon).", "r²SCAN+rVV10 single point, with a search for lower electronic states, 15 runs (120 to 124 atoms): 88 to 219 s each on 16 vCPUs (AMD EPYC, AMD EPYC 9755, Intel Xeon).", "r²SCAN+rVV10 relaxation of a molecule in the DFT code, with the learned potential PET-MAD choosing the steps, 3 runs (4 atoms): 24 to 40 s each on 8 vCPUs (AMD EPYC, Intel Xeon).", "r²SCAN+rVV10 single point of a molecule in the DFT code, with a search for lower electronic states, 5 runs (4 atoms): 28 to 58 s each on 8 vCPUs (AMD EPYC, Intel Xeon).", "r²SCAN+rVV10 search for saddles and their ends in the DFT code, with the learned potential PET-MAD choosing the steps (124 atoms): 2,495 s on 16 vCPUs (Intel Xeon).", "rev-vdW-DF2 single point of a molecule in the DFT code, with a search for lower electronic states, 4 runs (4 atoms): 16 to 26 s each on 8 vCPUs (AMD EPYC, Intel Xeon).", "RPBE single point of a molecule in the DFT code, with a search for lower electronic states, 4 runs (4 atoms): 12 to 33 s each on 8 vCPUs (AMD EPYC, Intel Xeon).", "HSE06-D3(BJ) single point of a molecule in the DFT code, with a search for lower electronic states, 4 runs (4 atoms): 27 to 70 s each on 8 vCPUs (AMD EPYC, Intel Xeon).", "ωB97M-V single point of a molecule in the DFT code, with a search for lower electronic states, 4 runs (4 atoms): 42 to 69 s each on 8 vCPUs (AMD EPYC, Intel Xeon).", "rev-vdW-DF2 single point, with a search for lower electronic states, 4 runs (120 to 124 atoms): 45 to 143 s each on 16 vCPUs (AMD EPYC, Intel Xeon).", "RPBE single point, with a search for lower electronic states, 4 runs (120 to 124 atoms): 38 to 105 s each on 16 vCPUs (AMD EPYC, Intel Xeon).", "HSE06-D3(BJ) single point, with a search for lower electronic states (120 atoms): 437 s on 16 vCPUs (AMD EPYC).", "ωB97M-V single point, with a search for lower electronic states (120 atoms): 2,180 s on 16 vCPUs (Intel Xeon).", "rev-vdW-DF2 single points on 2 structures in the DFT code, with a search for lower electronic states (124 atoms): 248 s on 16 vCPUs (Intel Xeon).", "RPBE single points on 2 structures in the DFT code, with a search for lower electronic states (124 atoms): 168 s on 16 vCPUs (Intel Xeon).", "HSE06-D3(BJ) single points on 2 structures in the DFT code, with a search for lower electronic states (124 atoms): 1,436 s on 16 vCPUs (AMD EPYC 9755).", "ωB97M-V single points on 2 structures in the DFT code, with a search for lower electronic states (124 atoms): 6,187 s on 16 vCPUs (AMD EPYC 9755).", "r²SCAN+rVV10 force constants by finite differences in the DFT code, 3 runs (120 to 124 atoms): 934 to 1,765 s each on 16 vCPUs (AMD EPYC 9755, Intel Xeon).", "r²SCAN+rVV10 force constants by finite differences in the DFT code, 2 runs (4 atoms): 115 to 254 s each on 8 vCPUs (AMD EPYC, Intel Xeon).", "search for bound states with the learned potential PET-MAD and D3(BJ) (124 atoms): 290 s on 16 vCPUs (AMD EPYC).", "HSE06-D3(BJ) single point, with a search for lower electronic states, 2 runs (120 to 124 atoms): 24 to 27 s each on one H100.", "ωB97M-V single point, with a search for lower electronic states (124 atoms): 49 s on one H100.", "ωB97M-V single point, with a search for lower electronic states, 2 runs (120 atoms): 54 to 58 s each on one H200.", "search for low forms with the learned potential PET-MAD and D3(BJ) (120 atoms): 970 s on 16 vCPUs (AMD EPYC).", "HSE06-D3(BJ) single point, with a search for lower electronic states (120 atoms): 16 s on one H200.", "r²SCAN+rVV10 relaxation of a molecule in the DFT code, with the learned potential OrbMol-v2 choosing the steps, 2 runs (4 atoms): 14 to 19 s each on 16 vCPUs (AMD EPYC)."]}